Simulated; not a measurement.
{"formula": "Ca9CdO10", "space_group": "C2/m", "property": "point defect", "of": {"defect": "Dy on Ca's site", "site": ["Ca", "4h", 0, 0.301, 0.5]}, "method": {"name": "r²SCAN supercell at one k-point, searched from several starting structures in PBEsol, corrected for its size, and set against HSE06's band edges, with the 4f electrons of Dy held in the core, as many as Dy³⁺ has", "program": "VASP 6.6.1, with our DFT code for the band edges and the permittivity, and pydefect 0.10.1 for the correction", "known_error": "This sort of defect wasn't checked systematically, but donors' levels deeper than 0.1 eV were 0.4 eV from measured ones on average, and anion vacancies' 0.6 eV; any level at which the 4f shell of Dy gains or loses an electron is missing, and so is any charge that needs one; formation energies were 0.5 eV off for Schottky and Frenkel pairs, nearly all in halides, and a like calculation of neutral oxygen vacancies was 0.8 eV off."}, "notes": ["Charges from +1 to −1 were calculated, in a supercell of 60 atoms whose images lie 9.6 Å apart. There, at one mean-value k-point, away from Γ, VASP relaxed 13 defect structures with PBEsol, and then, with r²SCAN, the best at each charge that the defect held. A relaxation stops, often at its first step in the second functional, once it is predicted to gain under 4 meV more in the first or 8 meV in the second, and that gain is counted. One that runs out of steps may have up to 50 meV left. The size correction (after Kumagai and Oba) uses a static permittivity of 14.3. Of three sites it is on the one that is lowest at a charge of +1, by 0.01 and 0.03 eV in PBEsol. Its other charges were started only there, and on another site its levels may differ. Of the five sites that Ca has, only three were calculated.", "The 4f electrons of Dy are held in the core, so any band edge, level or trapping that they would bring is left out.", "The remaining notes are on the crystal's structure and ground state.", "The gap in r²SCAN is typically 20 to 30% too narrow, by our tests."], "caution": "Some of these results are doubtful; see the notes after them.", "values": {"host_band_gap_eV": 5.09, "stable_charges": [1, 0], "further_charges_may_be_stable": true, "transition_levels": [{"charges": "+1/0", "above_valence_band_eV": null, "below_conduction_band_eV": null}], "formation_energy_with_fermi_level_at_valence_band_top_eV": {"+1": -2.5, "0": null, "-1": 7.13}, "formation_energy_with_fermi_level_in_mid_gap_eV": 0.04, "growth_for_these_energies": {"favours_the_defect": "most", "chemical_potentials_from_elements_at_0_K_eV": {"Dy": -5.85, "Ca": -3.82}, "in_equilibrium_with": ["elemental Cd", "solid Ca₁₀CdO₁₁ (structure by analogy)", "solid Ca₅CdO₆ from OQMD", "solid Dy₂O₃ from the Materials Project"]}, "unpaired_electrons_outside_4f_shells": {"+1": 0, "0": 1}}, "structure": {"cell": {"a": 5.859, "b": 16.909, "c": 5.859, "beta": 109.48}, "sites": [["Ca", "2a", 0, 0, 0], ["Ca", "4g", 0, 0.2006, 0], ["Ca", "4g", 0, 0.4008, 0], ["Ca", "4h", 0, 0.0994, 0.5], ["Ca", "4h", 0, 0.301, 0.5], ["Cd", "2d", 0, 0.5, 0.5], ["O", "4i", 0.2477, 0, 0.7522], ["O", "8j", 0.2481, 0.1006, 0.248], ["O", "8j", 0.2501, 0.1998, 0.75]], "relaxed_in": "r²SCAN", "starting_structure": "a guess, made by putting other elements into another crystal's structure, and relaxing or resizing it with learned potentials"}, "ground_state": {"method": "r²SCAN", "program": "our DFT code", "energy_above_hull_meV_per_atom": 0, "magnetic_order": "none"}, "notes_on_the_results": {"notes": ["Aligned by the mean electrostatic potential, HSE06's valence-band top lies 0.70 eV below r²SCAN's, and its conduction-band bottom 0.22 eV above r²SCAN's, whose gap is 4.17 eV with the supercell's settings. Unless it is said below, a deep level stays put while those edges move, so its depth changes by that edge's shift.", "It isn't known whether the defect can turn negative.", "At a charge of +1, it has 6 O at 2.31 Å, where Ca had 6 O at 2.39 Å. At a charge of 0 the defect has the localised electron. 41% of its orbital is on one Cd, with 49% in all on six O nearby. The Cd's 6 bonds to O, of 2.38 to 2.44 Å, lengthen by between 0.13 and 0.18 Å.", "The following capture's numbers are only for information, and aren't settled, since the energy of one of its two charges isn't. At a charge of 0 the defect can capture a hole from the valence-band top, which frees 4.26 eV. The atoms then move, by 1.7 amu^½ Å in mass-weighted distance, and give 1.23 eV to phonons, so the emission peaks at 3.03 eV. Of that relaxation, 0.42 eV is the correction for the cell's size, mostly for the ions' polarisation beyond it. The motion and its forces are only those within the cell. By the forces that set off that motion, the phonons' mean energy is 54 meV, and so the Huang–Rhys factor is 23. That makes the band 0.61 eV wide at half its height in the cold, and 0.69 eV at 300 K. The two states' parabolas cross 1.9 eV up, which is the classical barrier to capture without light. Any error in HSE06's gap passes into these energies.", "At a charge of 0 the electron is loosely trapped. In our tests such ones came out up to 1.1 eV deeper than in HSE06, so that charge's energy and levels aren't settled.", "These numbers aren't settled, and are only for information. With the Fermi level at the valence-band top, the formation energy came out at 1.76 eV at a charge of 0. A localised carrier's energy is from an orbital of the distorted cell without it, and moves with its band edge from r²SCAN to HSE06. Counted from the valence-band top, the runs put the level (+1/0) at 4.26 eV.", "O₂ is taken as no richer than at 1000 K and 1 bar, and all else is at 0 K. With the Fermi level less than 2.50 eV above the valence-band top its energy is below zero, so it would form until it had pushed the Fermi level back.", "Only the nearest neighbours are listed, so longer bonds may be left out. HSE06 often makes so wide a gap too narrow, by a few tenths of an eV or, in the widest, by over 2 eV, so levels may lie further from one edge or both than is given, and one just inside the true gap may be missed. The edges' error also passes into the formation energies of charged states, and of those with a shallow or localised carrier."]}, "run_times": {"this_property": ["Our DFT code, r²SCAN single point (20 atoms, 40 k-points): 22 s on 4 vCPUs (Intel Xeon).", "Our DFT code, HSE06 single point with band energies (20 atoms, 24 k-points, bands at 4 k-points): 3.2 min on 16 vCPUs (Intel Xeon).", "Our DFT code, r²SCAN single point with band energies (20 atoms, 75 k-points, bands at 4 k-points): 43 s on 4 vCPUs (Intel Xeon).", "Our DFT code, r²SCAN DFPT Γ-point phonons, permittivity and Born charges with their ground state (20 atoms, 40 k-points, further k-points of its own for the field's response): 29 s on 16 vCPUs (AMD EPYC).", "pydefect, finite-size charge corrections, 17 runs: 3 to 4 s each on 4 vCPUs (AMD EPYC), summing to 55 s.", "Its runs, timed or not, include those on the perfect crystal, and any on an element, but not those behind its hull of competing phases."]}}